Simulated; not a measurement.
{"formula": "Ge2SeS", "space_group": "R3m", "property": "effective masses", "method": {"name": "r²SCAN+rVV10 without spin–orbit coupling or phonons, as the bare bands' conductivity masses, averaged over each edge's carriers at 300 K", "program": "The DFT code and BoltzTraP2 26.3.1"}, "notes": ["A carrier's mass is the harmonic mean over directions.", "The distance to the next band is the least at one k-point, among the states within 0.1 eV of the edge.", "Coordinates of k are in the reciprocal axes of the conventional cell."], "caution": "Some of these results are doubtful; see the notes after them.", "structure": {"cell": {"a": 3.591, "c": 26.787}, "sites": [["Ge", "3a", 0, 0, 0], ["Ge", "3a", 0, 0, 0.164], ["Se", "3a", 0, 0, 0.5513], ["S", "3a", 0, 0, 0.3819]], "relaxed_in": "r²SCAN+rVV10", "starting_structure": "a calculated one from the Alexandria database"}, "values": {"electron_mass_mₑ": 0.35, "electron_masses_by_direction_mₑ": {"in the ab plane": 0.33, "along c": 0.42}, "electron_density_of_states_mass_mₑ": 1.2, "effective_density_of_conduction_states_at_300_K_per_cm3": 3.5e+19, "conduction_bottom_at": "near k = (0.41, 0, 0.83)", "distance_to_the_next_conduction_band_eV": 1.12, "hole_mass_mₑ": 0.48, "hole_masses_by_direction_mₑ": {"in the ab plane": 1.5, "along c": 0.2}, "hole_density_of_states_mass_mₑ": 1.4, "effective_density_of_valence_states_at_300_K_per_cm3": 4.2e+19, "valence_top_at": "near k = (0.03, 0.03, 0)", "distance_to_the_next_valence_band_eV": 1.5}, "ground_state": {"method": "r²SCAN+rVV10", "program": "dft", "energy_above_hull_meV_per_atom": 96, "magnetic_order": "none"}, "notes_on_the_results": {"notes": ["The gap of these bands, 0.38 eV, is well under HSE06's with spin–orbit coupling, 0.65, so a light band's mass is probably too light.", "The remaining notes are on the crystal's structure and ground state.", "Another structure of this formula, one from the Materials Project in space group Pmc2_1, lies 65 meV per atom below the crystal.", "In r²SCAN+rVV10, a gap as narrow as this crystal's is often half the real one, or less."], "on_the_method": {"known_error": "These bands' gap is far from HSE06's, which our tests don't cover, and a light band's mass can then be off by a factor of two or more."}}, "run_times": {"this_property": ["r²SCAN+rVV10 single point with band energies, 6 runs (4 atoms, 338 k-points): from 7 s (bands at 2 k-points) to 22 s (bands at 320 k-points) on 4 vCPUs (AMD EPYC), summing to 95 s.", "BoltzTraP2, band interpolation and Boltzmann transport (4 atoms, 2 bands, 526 irreducible k-points): 7 s on 4 vCPUs (AMD EPYC).", "Together these used 6.8 vCPU-minutes."]}}